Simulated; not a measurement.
{"title": "Electromigration barriers: the Nb adatom on NbSi2(10-10)", "crystal": {"formula": "NbSi2", "structure": "C40", "space group": "P6_222 (180)", "r²SCAN conventional cell's edges in Å, and its angles": [4.794, 4.794, 6.582, 90.0, 90.0, 120.0]}, "face": "A bare cut whose top atoms have shifted to the lowest form that was found within its own cell, 0.12 J/m² under the relaxed ideal cut in r²SCAN. The learned potentials PET-MAD and PET-OMat proposed such forms, and DFT relaxed their lowest few. Such a form can have a whole layer shifted, or two atoms exchanged. There was no search for a wider reconstruction or for segregation. It has Si outermost. The face was chosen before that search, among relaxed ideal cuts. Of this plane's 6 cuts this was the lowest in r²SCAN, at the exact composition. Those cuts are all between whole layers. A face with only part of its top layer wasn't among them, and can be lower.", "method": "Plane-wave PAW DFT, in a periodic slab of 126 atoms, 9.1 Å thick, with its lowest layers held, about 15 Å of vacuum and a dipole correction, at the perfect crystal's lattice at 0 K, with no spin–orbit coupling or zero-point energy. The learned potential PET-MAD proposed the starting structures, and gives none of the values. Structures and vibrations are r²SCAN's, without spin, with 0.25 eV of Gaussian smearing and k-points about 0.22 Å⁻¹ apart. Energies are single points on an interpolated mesh that is twice as fine, extrapolated from 0.15 eV of smearing to none, each with a search for lower electronic and magnetic states at 0.39 Å⁻¹. PBEsol and RPBE take those structures, scaled to their own volumes of the crystal. The smooth cutoff's middle is 360 eV in r²SCAN and 360 eV in the others. In our usual cell, of 84 sites, the defect came too near its own image, so the whole search was repeated in this wider one. The runs below include every cell's, and our tests of size began from the usual cells. The chemical potentials come from a bulk cell of 162 sites. The vibrations of the saddle of hop 14, the saddle of hop 15, the saddle of hop 17 and the saddle of hop 18 were run separately, in 40 minutes on an H100, and aren't among its listed runs.", "lab_check": "This method missed its lab check. The main method differed from 11 measured barriers of a metal's own adatom, on faces of Al, Cu, Ir, Rh and W, by 22% on average (9 too high), and gave no value for 1 more. Our limit for passing is 20%. Vacancies, formation energies and compounds' faces are unchecked.", "our_tests": "In r²SCAN, on pure metals, larger slabs moved 47 defects' easiest barriers on average by 5% of their mean size (0.29 eV at most, and 8 by over 10%), their formation energies by 10% (0.22 eV, and 22), and 39 activation energies by 4% (0.28 eV, and 7). Denser k-points moved barriers and activation energies by under 1% on average, and δD's prefactor by up to twofold. Compounds' faces weren't tested so. A search can miss a lower form or route. ", "about": "As this defect travels it carries 1 Nb atom with it. A migration barrier is the highest saddle of the lowest route found on which the defect advances without end, over the lowest form that has the same atoms, which needn't lie on that route. How much it carries depends on its number too, so the activation energy adds its formation energy, with atoms taken from or given to the bulk. That is an effective energy at 300 °C, with the chemical potentials that the bulk's single defects set at the exact composition. δD is its number per area in equilibrium, with its vibrations' entropy, times its diffusion coefficient and an atom's volume, on a terrace with no steps or thermal expansion. Neither δD nor the activation energy is given where it forms for under 0.15 eV in this slab, since a face with so cheap a defect wouldn't stay in this form. Rates are from classical harmonic transition-state theory, with the forms in equilibrium with each other, and are poor for barriers under about 0.15 eV. All methods use r²SCAN's vibrations of all the free atoms, in which any mode under 1.0 THz counts as that, but for a saddle's unstable one. Diffusion is that of a walk on the listed hops. A hop with no prefactor of its own takes that of r²SCAN's limiting one, and a form with no vibrations of its own takes the entropy of r²SCAN's lowest. The walk's count of parallel paths can be threefold off. The temperatures stand for a working chip, an accelerated test and the hottest step in making its wiring, at zero pressure. The current's force isn't calculated here. Lengths are in Å, volumes in Å³, charges in e and moments in μB. Directions have three indices. Bader charges are rough, and are left out where the program found their basins unstable. In r²SCAN the Nb adatom on (10-10) rests at 0 K as Nb on Si's site and Si adatom, which is 0.45 eV lower, and its barrier counts from there.", "search": {"about": "The potential tried the extra atom's hops, alone and in exchange with a neighbour. The defect could have at most two further misplaced atoms or empty sites, within about 5 Å, and no deeper than 1.6 Å. It sought no saddle over 7 eV. r²SCAN screened the likely hops by single points, and refined the lowest routes by climbing-image elastic bands.", "on the potential": {"forms": 37, "elastic bands": 641}, "in r²SCAN": {"single points": 51, "relaxations": 15, "elastic bands": 22}}, "supercell": [[14.3827, 0.0, 0.0], [4.7942, 13.1637, 0.0], [0.0, 0.0, 24.0]], "top layers of the clean face, in r²SCAN": {"Si": {"mean Bader charge": -0.33}, "Nb": {"mean Bader charge": 0.96}}, "forms, with energies over each method's lowest": [{"form": 1, "energy, eV": {"r²SCAN": 0.0, "PBEsol": 0.0, "RPBE": 0.0}, "in r²SCAN": {"parts": [{"part": "Nb on Si's site", "site's depth under the top": 0.0, "neighbours": {"Si": "1 at 2.48, 2 at 2.55, 1 at 2.60, 1 at 2.66", "Nb": "1 at 3.05, 1 at 3.14"}, "Bader charge": 0.76}, {"part": "Si adatom", "height over the top": -0.11, "straight beneath": "Si, 2.8 down", "neighbours": {"Nb": "1 at 2.48, 1 at 2.67, 1 at 2.71, 1 at 2.85", "Si": "1 at 2.53, 1 at 2.84"}, "Bader charge": -0.5}], "the parts' distances from each other, from an antisite's lattice site": [2.41], "structure": {"elements, in order": "Si36Nb18Si54Nb19", "positions": [[2.3971, 1.097, 6.5], [1.2573, 3.2909, 7.1581], [3.5369, 5.4849, 7.1581], [15.64, 5.4849, 8.4742], [3.5369, 3.2909, 8.4742], [2.3971, 1.097, 9.1323], [7.1913, 1.097, 6.5], [6.0515, 3.2909, 7.1581], [8.3311, 5.4849, 7.1581], [6.0515, 5.4849, 8.4742], [8.3311, 3.2909, 8.4742], [7.1913, 1.097, 9.1323], [7.1913, 7.6788, 6.5], [6.0515, 9.8728, 7.1581], [8.3311, 12.0668, 7.1581], [6.0515, 12.0668, 8.4742], [8.3311, 9.8728, 8.4742], [7.1913, 7.6788, 9.1323], [11.9856, 1.097, 6.5], [10.8458, 3.2909, 7.1581], [13.1254, 5.4849, 7.1581], [10.8458, 5.4849, 8.4742], [13.1254, 3.2909, 8.4742], [11.9856, 1.097, 9.1323], [11.9856, 7.6788, 6.5], [10.8458, 9.8728, 7.1581], [13.1254, 12.0668, 7.1581], [10.8458, 12.0668, 8.4742], [13.1254, 9.8728, 8.4742], [11.9856, 7.6788, 9.1323], [16.7798, 7.6788, 6.5], [15.64, 9.8728, 7.1581], [17.9196, 12.0668, 7.1581], [15.64, 12.0668, 8.4742], [17.9196, 9.8728, 8.4742], [16.7798, 7.6788, 9.1323], [14.3827, 1.097, 7.8162], [3.5957, 5.4849, 9.8921], [1.1986, 3.2909, 9.8921], [4.7942, 1.097, 7.8162], [8.3899, 5.4849, 9.8921], [5.9928, 3.2909, 9.8921], [4.7942, 7.6788, 7.8162], [8.3899, 12.0668, 9.8921], [5.9928, 9.8728, 9.8921], [9.5885, 1.097, 7.8162], [13.1842, 5.4849, 9.8921], [10.7871, 3.2909, 9.8921], [9.5885, 7.6788, 7.8162], [13.1842, 12.0668, 9.8921], [10.7871, 9.8728, 9.8921], [14.3827, 7.6788, 7.8162], [17.9784, 12.0668, 9.8921], [15.5813, 9.8728, 9.8921], [14.3839, 1.0996, 10.5534], [3.6528, 3.2954, 11.3277], [15.5331, 5.464, 11.3301], [3.6565, 5.4789, 12.6374], [15.5292, 3.2829, 12.746], [14.3613, 1.0936, 13.1325], [2.3195, 1.1114, 14.7228], [13.2137, 5.5481, 15.2974], [4.7931, 1.1004, 10.5463], [8.4486, 3.3032, 11.3348], [5.9306, 5.4707, 11.3318], [8.4474, 5.492, 12.6222], [5.9457, 3.2789, 12.7467], [4.7868, 1.0885, 13.1098], [7.1533, 1.1337, 14.6884], [3.6371, 5.435, 15.3579], [9.5738, 7.6947, 15.5862], [4.7949, 7.6775, 10.5744], [8.4563, 9.8762, 11.3229], [5.9399, 12.0554, 11.3218], [8.4489, 12.062, 12.6101], [5.9284, 9.8569, 12.651], [4.7792, 7.6759, 13.2398], [7.1089, 7.7283, 14.7076], [17.9647, 12.1824, 15.3136], [4.7883, 1.1547, 15.5758], [9.5894, 1.0991, 10.5482], [13.2449, 3.3009, 11.3341], [10.7339, 5.4688, 11.3322], [13.2345, 5.4917, 12.6179], [10.7455, 3.2911, 12.7555], [9.5712, 1.1093, 13.1144], [11.9158, 1.152, 14.6841], [8.4254, 5.5511, 15.3038], [14.4217, 7.6634, 15.545], [9.5927, 7.677, 10.5487], [13.2561, 9.8804, 11.3413], [10.7361, 12.0504, 11.3296], [13.2374, 12.0717, 12.6202], [10.7587, 9.8726, 12.7543], [9.5822, 7.7046, 13.1134], [11.943, 7.7235, 14.7206], [8.4747, 12.1844, 15.2906], [9.5632, 1.114, 15.598], [14.3954, 7.6776, 10.5523], [3.6372, 9.8727, 11.3222], [15.5247, 12.0468, 11.3343], [18.0322, 12.0743, 12.6122], [15.5385, 9.867, 12.7643], [14.3679, 7.685, 13.1109], [16.8863, 7.6254, 14.7731], [13.2204, 12.1357, 15.3063], [14.3605, 1.1137, 15.6134], [5.9085, 9.8125, 15.491], [2.3913, 1.0988, 11.9573], [15.5677, 5.5389, 14.0076], [3.5707, 3.2382, 14.0228], [7.1878, 1.1026, 11.9363], [6.0136, 5.5444, 14.0463], [8.3801, 3.2682, 14.0376], [7.184, 7.6762, 11.9566], [6.0105, 12.0468, 14.0386], [8.3612, 9.871, 14.0447], [11.9757, 1.104, 11.9375], [10.7953, 5.5613, 14.0226], [13.1712, 3.2657, 14.0402], [11.9729, 7.6844, 11.9451], [10.809, 12.1343, 14.0233], [13.1925, 9.8455, 14.0488], [16.7735, 7.6746, 11.9842], [15.5938, 12.1417, 14.0219], [18.0026, 9.884, 14.0489], [4.801, 7.6359, 15.8985]]}}}, {"form": 2, "energy, eV": {"r²SCAN": 0.45, "PBEsol": 0.42, "RPBE": 0.47}, "in r²SCAN": {"parts": [{"part": "Nb adatom", "height over the top": 0.05, "straight beneath": "Si, 2.9 down", "neighbours": {"Nb": "1 at 2.66, 1 at 2.80, 1 at 2.93", "Si": "1 at 2.68, 1 at 2.73, 1 at 2.91, 1 at 2.96, 1 at 3.17"}}]}}, {"form": 3, "energy, eV": {"r²SCAN": 0.49, "PBEsol": 0.34, "RPBE": 0.5}, "in r²SCAN": {"parts": [{"part": "Si vacancy", "site's depth under the top": 0.0}, {"part": "Si adatom", "height over the top": -0.48, "straight beneath": "Si, 2.5 down", "neighbours": {"Si": "1 at 2.42, 1 at 2.53, 1 at 2.89", "Nb": "1 at 2.54, 1 at 2.63, 1 at 2.68"}}, {"part": "Nb adatom", "height over the top": 0.08, "straight beneath": "Si, 2.9 down", "neighbours": {"Nb": "1 at 2.67, 1 at 2.78, 1 at 2.97", "Si": "1 at 2.70, 1 at 2.78, 1 at 2.86, 1 at 2.95, 1 at 3.19"}}], "the parts' distances from each other": [2.3, 4.2, 4.58]}}, {"form": 4, "energy, eV": {"r²SCAN": 0.56, "PBEsol": 0.55, "RPBE": 0.57}, "in r²SCAN": {"parts": [{"part": "Nb on Si's site", "site's depth under the top": 0.9}, {"part": "Si adatom", "height over the top": -0.36, "straight beneath": "Si, 2.6 down", "neighbours": {"Si": "1 at 2.54, 1 at 2.57", "Nb": "1 at 2.55, 1 at 2.60, 1 at 2.62, 1 at 2.66"}}], "the parts' distances from each other, from an antisite's lattice site": [2.46]}}, {"form": 5, "energy, eV": {"r²SCAN": 0.65, "PBEsol": 0.62, "RPBE": 0.66}, "in r²SCAN": {"parts": [{"part": "Nb on Si's site", "site's depth under the top": 0.9}, {"part": "Si adatom", "height over the top": -0.2, "straight beneath": "Si, 2.8 down", "neighbours": {"Si": "1 at 2.44, 1 at 2.52, 1 at 2.75", "Nb": "1 at 2.65, 2 at 2.67"}}], "the parts' distances from each other, from an antisite's lattice site": [4.28]}}, {"form": 6, "energy, eV": {"r²SCAN": 0.77, "PBEsol": 0.92, "RPBE": 0.8}, "in r²SCAN": {"parts": [{"part": "Nb on Si's site", "site's depth under the top": 0.9}, {"part": "Si adatom", "height over the top": 0.35, "straight beneath": "no atom", "neighbours": {"Si": "1 at 2.42", "Nb": "1 at 2.61, 2 at 2.65"}}], "the parts' distances from each other, from an antisite's lattice site": [3.02]}}, {"form": 7, "energy, eV": {"r²SCAN": 0.92, "PBEsol": 0.79, "RPBE": 0.9}, "in r²SCAN": {"parts": [{"part": "Si vacancy", "site's depth under the top": 0.0}, {"part": "Nb on Si's site", "site's depth under the top": 0.9}, {"part": "Si adatom", "height over the top": -0.42, "straight beneath": "Si, 2.5 down", "neighbours": {"Si": "1 at 2.48, 1 at 2.56, 1 at 3.11", "Nb": "3 at 2.64, 1 at 2.67"}}, {"part": "Si adatom", "height over the top": -0.49, "straight beneath": "Si, 2.5 down", "neighbours": {"Si": "1 at 2.44, 1 at 2.54, 1 at 2.89", "Nb": "1 at 2.54, 2 at 2.65"}}], "the parts' distances from each other, from an antisite's lattice site": [2.59, 4.07, 2.33, 2.3, 4.08, 4.65]}}, {"form": 8, "energy, eV": {"r²SCAN": 1.11, "PBEsol": 1.23, "RPBE": 1.03}, "in r²SCAN": {"parts": [{"part": "Nb on Si's site", "site's depth under the top": 0.0}, {"part": "Si adatom", "height over the top": 1.04, "straight beneath": "no atom", "neighbours": {"Si": "1 at 2.29, 1 at 2.49", "Nb": "1 at 2.49, 1 at 2.83"}}], "the parts' distances from each other, from an antisite's lattice site": [2.57]}}, {"form": 9, "energy, eV": {"r²SCAN": 1.3, "PBEsol": 1.33, "RPBE": 1.26}, "in r²SCAN": {"parts": [{"part": "Nb on Si's site", "site's depth under the top": 0.9}, {"part": "Si adatom", "height over the top": 0.52, "straight beneath": "no atom", "neighbours": {"Si": "1 at 2.40, 1 at 3.13", "Nb": "1 at 2.59, 1 at 2.73, 1 at 2.76"}}], "the parts' distances from each other, from an antisite's lattice site": [3.52], "other atoms far off any site, with that distance": [["Nb", 0.95]]}}, {"form": 10, "energy, eV": {"r²SCAN": 1.3, "PBEsol": 1.5, "RPBE": 1.29}, "in r²SCAN": {"parts": [{"part": "Si vacancy", "site's depth under the top": 0.0}, {"part": "Si vacancy", "site's depth under the top": 0.0}, {"part": "Si adatom", "height over the top": 0.88, "straight beneath": "no atom", "neighbours": {"Si": "1 at 2.36, 1 at 2.39", "Nb": "1 at 2.61, 1 at 2.70"}}, {"part": "Si adatom", "height over the top": 0.66, "straight beneath": "no atom", "neighbours": {"Si": "1 at 2.28", "Nb": "1 at 2.50, 1 at 2.76, 1 at 2.78"}}, {"part": "Nb adatom", "height over the top": -0.52, "straight beneath": "no atom", "neighbours": {"Si": "1 at 2.50, 1 at 2.53, 1 at 2.59, 1 at 2.61, 1 at 2.71", "Nb": "1 at 2.87, 1 at 2.95"}}], "dumbbell": "Si and Nb share Si's site, 2.61 Å apart. Nb and Si share Si's site, 2.59 Å apart. Nb and Si share Si's site, 2.61 Å apart.", "the parts' distances from each other": [4.79, 2.35, 3.05, 1.66, 3.22, 5.5, 3.76, 4.4, 2.61, 2.5], "other atoms far off any site, with that distance": [["Si", 1.13]]}}, {"form": 11, "energy, eV": {"r²SCAN": 1.32, "PBEsol": 1.45, "RPBE": 1.29}, "in r²SCAN": {"parts": [{"part": "Si vacancy", "site's depth under the top": 0.0}, {"part": "Si adatom", "height over the top": 0.73, "straight beneath": "no atom", "neighbours": {"Si": "1 at 2.26", "Nb": "1 at 2.48, 1 at 2.79, 1 at 2.86"}}, {"part": "Nb adatom", "height over the top": -0.59, "straight beneath": "no atom", "neighbours": {"Si": "1 at 2.44, 1 at 2.48, 1 at 2.50, 1 at 2.60, 1 at 2.62", "Nb": "1 at 2.81, 1 at 2.84"}}], "the parts' distances from each other": [5.59, 3.85, 2.48], "other atoms far off any site, with that distance": [["Si", 0.88], ["Si", 0.62]]}}, {"form": 12, "energy, eV": {"PBEsol": 1.29, "RPBE": 1.3}, "in r²SCAN": {"parts": [{"part": "Si vacancy", "site's depth under the top": 0.0}, {"part": "Si adatom", "height over the top": -0.44, "straight beneath": "Si, 2.5 down", "neighbours": {"Si": "1 at 2.41, 1 at 2.55, 1 at 2.95", "Nb": "1 at 2.52, 2 at 2.65"}}, {"part": "Nb adatom", "height over the top": -0.71, "straight beneath": "no atom", "neighbours": {"Si": "2 at 2.47, 2 at 2.53", "Nb": "1 at 2.69, 1 at 2.87"}}], "the parts' distances from each other": [2.35, 3.99, 4.91], "other atoms far off any site, with that distance": [["Si", 0.73], ["Si", 0.62]]}}, {"form": 13, "energy, eV": {"r²SCAN": 1.36, "RPBE": 1.33}, "in r²SCAN": {"parts": [{"part": "Si vacancy", "site's depth under the top": 0.0}, {"part": "Si adatom", "height over the top": 0.75, "straight beneath": "no atom", "neighbours": {"Si": "1 at 2.26", "Nb": "1 at 2.49, 1 at 2.78, 1 at 2.89"}}, {"part": "Nb adatom", "height over the top": -0.56, "straight beneath": "no atom", "neighbours": {"Si": "1 at 2.44, 2 at 2.48, 1 at 2.67", "Nb": "1 at 2.64"}}], "the parts' distances from each other": [3.2, 1.49, 2.49]}}, {"form": 14, "energy, eV": {"r²SCAN": 1.49, "PBEsol": 1.58, "RPBE": 1.37}, "in r²SCAN": {"parts": [{"part": "Nb adatom", "height over the top": 0.86, "straight beneath": "no atom", "neighbours": {"Si": "1 at 2.50, 1 at 2.59, 2 at 2.62", "Nb": "1 at 2.55"}}]}}, {"form": 15, "energy, eV": {"r²SCAN": 1.71, "PBEsol": 1.88, "RPBE": 1.64}, "in r²SCAN": {"parts": [{"part": "Nb adatom", "height over the top": 1.01, "straight beneath": "no atom", "neighbours": {"Si": "1 at 2.34, 1 at 2.44, 1 at 2.57, 1 at 2.61"}}]}}], "hops, with energies likewise": [{"hop": 1, "from form": 4, "to form": 6, "moves": ["Si goes 1.23 Å"], "saddle, eV": {"r²SCAN": 0.8, "PBEsol": 0.83, "RPBE": 0.78}}, {"hop": 2, "from form": 4, "to form": 7, "moves": ["Si goes 2.56 Å, from Si's site to off the sites"], "saddle, eV": {"r²SCAN": 1.2, "PBEsol": 1.07, "RPBE": 1.13}}, {"hop": 3, "from form": 3, "to form": 2, "moves": ["Si goes 2.3 Å, from off the sites to Si's site"], "saddle, eV": {"r²SCAN": 1.17, "PBEsol": 1.04, "RPBE": 1.09}}, {"hop": 4, "from form": 4, "to form": 9, "moves": ["Si goes 1.23 Å", "Nb goes 1.07 Å, from Si's site to off the sites"], "saddle, eV": {"r²SCAN": 1.32, "PBEsol": 1.33, "RPBE": 1.27}}, {"hop": 5, "from form": 8, "to form": 1, "moves": ["Si goes 2.36 Å, from off the sites to Si's site", "Si goes 2.28 Å, from Si's site to off the sites"], "saddle, eV": {"r²SCAN": 1.29, "PBEsol": 1.48, "RPBE": 1.28}}, {"hop": 6, "from form": 1, "to form": 7, "moves": ["Si goes 2.44 Å, from Si's site to off the sites", "Nb goes 2.4 Å, from Si's site to Si's site"], "saddle, eV": {"r²SCAN": 1.37, "PBEsol": 1.31, "RPBE": 1.3}}, {"hop": 7, "from form": 13, "to form": 1, "moves": ["Nb goes 1.65 Å, from off the sites to Si's site", "Si goes 1.62 Å"], "saddle, eV": {"r²SCAN": 1.45, "PBEsol": 1.58, "RPBE": 1.4}}, {"hop": 8, "from form": 3, "to form": 12, "moves": ["Nb goes 1.36 Å"], "saddle, eV": {"r²SCAN": 1.47, "PBEsol": 1.33, "RPBE": 1.42}}, {"hop": 9, "from form": 9, "to form": 11, "moves": ["Si goes 1.59 Å, from Si's site to off the sites"], "saddle, eV": {"r²SCAN": 1.56, "PBEsol": 1.66, "RPBE": 1.5}}, {"hop": 10, "from form": 6, "to form": 5, "moves": ["Si goes 4.14 Å"], "saddle, eV": {"r²SCAN": 1.67, "PBEsol": 1.78, "RPBE": 1.61}}, {"hop": 11, "from form": 10, "to form": 11, "moves": ["Si goes 2.34 Å, from off the sites to Si's site"], "saddle, eV": {"r²SCAN": 1.71, "PBEsol": 1.8, "RPBE": 1.61}, "r²SCAN Vineyard prefactor from form 1, THz": 62.0}, {"hop": 12, "from form": 10, "to form": 13, "moves": ["Si goes 2.11 Å, from off the sites to Si's site", "Si goes 1.9 Å, from off the sites to Si's site"], "saddle, eV": {"r²SCAN": 1.71, "PBEsol": 1.88, "RPBE": 1.67}, "r²SCAN Vineyard prefactor from form 1, THz": 17.0}, {"hop": 13, "from form": 4, "to form": 15, "moves": ["Si goes 2.36 Å, from off the sites to Si's site", "Nb goes 1.81 Å, from Si's site to off the sites"], "saddle, eV": {"r²SCAN": 1.85, "PBEsol": 2.05, "RPBE": 1.84}}, {"hop": 14, "from form": 2, "to form": 14, "moves": ["Nb goes 2.68 Å"], "saddle, eV": {"r²SCAN": 1.89, "PBEsol": 1.97, "RPBE": 1.78}, "r²SCAN Vineyard prefactor from form 1, THz": 9.9}, {"hop": 15, "from form": 5, "to form": 12, "moves": ["Si goes 1.85 Å, from Si's site to Si's site", "Nb goes 1.61 Å, from Si's site to off the sites"], "saddle, eV": {"r²SCAN": 1.95, "PBEsol": 1.84, "RPBE": 1.84}, "r²SCAN Vineyard prefactor from form 1, THz": 150.0}, {"hop": 16, "from form": 14, "to form": 1, "moves": ["Si goes 2.21 Å, from Si's site to off the sites", "Nb goes 2.08 Å, from off the sites to Si's site"], "saddle, eV": {"r²SCAN": 1.97, "PBEsol": 2.0, "RPBE": 1.8}, "r²SCAN Vineyard prefactor from form 1, THz": 40.0}, {"hop": 17, "from form": 14, "to form": 15, "moves": ["Nb goes 1.54 Å"], "saddle, eV": {"r²SCAN": 2.02, "PBEsol": 2.12, "RPBE": 1.9}, "r²SCAN Vineyard prefactor from form 1, THz": 14.0}, {"hop": 18, "from form": 2, "to form": 8, "moves": ["Nb goes 2.73 Å, from off the sites to Si's site", "Si goes 2.61 Å, from Si's site to off the sites"], "saddle, eV": {"r²SCAN": 2.01, "PBEsol": 2.09, "RPBE": 1.89}, "r²SCAN Vineyard prefactor from form 1, THz": 18.0}], "directions": {"along [010]": {"the hops in one period of r²SCAN's route, each in some orientation and sense": [11, 9, 4, 2, 6, 7, 12], "limiting hop": {"r²SCAN": 11, "PBEsol": 12, "RPBE": 12}, "migration barrier, eV": {"r²SCAN": 1.71, "PBEsol": 1.88, "RPBE": 1.67, "spread": "0.21 eV, or 12% of their mean size"}, "each method's limiting saddle over the plain Nb adatom on (10-10), eV": {"r²SCAN": 1.26, "PBEsol": 1.46, "RPBE": 1.2}, "activation energy, with its formation, eV": {"r²SCAN": 3.22, "PBEsol": 3.22, "RPBE": 3.01, "spread": "0.21 eV, or 7% of their mean size"}, "rates": {"r²SCAN unstable mode, i THz": 3.1, "r²SCAN Vineyard prefactor from form 1, in the fixed cell, THz": 62.0, "prefactor in a method with another limiting hop or lowest form, from r²SCAN's vibrations of those, as used, THz": {"PBEsol": 17.0, "RPBE": 17.0}, "log10 of the passages over one such saddle each way, per second, over the number of defects in the lowest form": {"100 °C": {"r²SCAN": -9.4, "PBEsol": -12.2, "RPBE": -9.3, "spread": 2.9}, "300 °C": {"r²SCAN": -1.3, "PBEsol": -3.3, "RPBE": -1.5, "spread": 2.0}, "400 °C": {"r²SCAN": 1.0, "PBEsol": -0.9, "RPBE": 0.7, "spread": 1.9}}}, "log10 of the defect's own diffusion coefficient at 300 °C, in cm²/s": {"r²SCAN": -16.6, "PBEsol": -17.9, "RPBE": -16.1}, "log10 of δD, in cm³/s": {"100 °C": {"r²SCAN": -52.8, "PBEsol": -52.7, "RPBE": -49.9, "spread": 2.9}, "300 °C": {"r²SCAN": -37.6, "PBEsol": -37.5, "RPBE": -35.7, "spread": 1.9}, "400 °C": {"r²SCAN": -33.4, "PBEsol": -33.3, "RPBE": -31.8, "spread": 1.6}}, "limiting saddle, in r²SCAN": {"moving atoms": [{"element": "Si", "off the straight line": 0.45, "neighbours": {"Si": "1 at 2.42, 1 at 2.91, 1 at 3.10", "Nb": "2 at 2.61"}, "Bader charge": -0.26}], "structure": {"elements, in order": "Si36Nb18Si54Nb19", "positions": [[2.3971, 1.097, 6.5], [1.2573, 3.2909, 7.1581], [3.5369, 5.4849, 7.1581], [15.64, 5.4849, 8.4742], [3.5369, 3.2909, 8.4742], [2.3971, 1.097, 9.1323], [7.1913, 1.097, 6.5], [6.0515, 3.2909, 7.1581], [8.3311, 5.4849, 7.1581], [6.0515, 5.4849, 8.4742], [8.3311, 3.2909, 8.4742], [7.1913, 1.097, 9.1323], [7.1913, 7.6788, 6.5], [6.0515, 9.8728, 7.1581], [8.3311, 12.0668, 7.1581], [6.0515, 12.0668, 8.4742], [8.3311, 9.8728, 8.4742], [7.1913, 7.6788, 9.1323], [11.9856, 1.097, 6.5], [10.8458, 3.2909, 7.1581], [13.1254, 5.4849, 7.1581], [10.8458, 5.4849, 8.4742], [13.1254, 3.2909, 8.4742], [11.9856, 1.097, 9.1323], [11.9856, 7.6788, 6.5], [10.8458, 9.8728, 7.1581], [13.1254, 12.0668, 7.1581], [10.8458, 12.0668, 8.4742], [13.1254, 9.8728, 8.4742], [11.9856, 7.6788, 9.1323], [16.7798, 7.6788, 6.5], [15.64, 9.8728, 7.1581], [17.9196, 12.0668, 7.1581], [15.64, 12.0668, 8.4742], [17.9196, 9.8728, 8.4742], [16.7798, 7.6788, 9.1323], [14.3827, 1.097, 7.8162], [3.5957, 5.4849, 9.8921], [1.1986, 3.2909, 9.8921], [4.7942, 1.097, 7.8162], [8.3899, 5.4849, 9.8921], [5.9928, 3.2909, 9.8921], [4.7942, 7.6788, 7.8162], [8.3899, 12.0668, 9.8921], [5.9928, 9.8728, 9.8921], [9.5885, 1.097, 7.8162], [13.1842, 5.4849, 9.8921], [10.7871, 3.2909, 9.8921], [9.5885, 7.6788, 7.8162], [13.1842, 12.0668, 9.8921], [10.7871, 9.8728, 9.8921], [14.3827, 7.6788, 7.8162], [17.9784, 12.0668, 9.8921], [15.5813, 9.8728, 9.8921], [14.3775, 1.1078, 10.5498], [3.6564, 3.2883, 11.3254], [15.5296, 5.4628, 11.3348], [3.6545, 5.4439, 12.6423], [15.5459, 3.2991, 12.7641], [14.3694, 1.1104, 13.1311], [2.2947, 1.1243, 14.724], [13.2435, 5.5531, 15.2761], [4.7949, 1.0998, 10.5427], [8.4473, 3.2936, 11.322], [5.9379, 5.4816, 11.312], [8.4835, 5.4709, 12.6697], [5.9412, 3.2865, 12.7493], [4.7786, 1.0936, 13.0976], [7.1338, 1.1084, 14.6917], [3.714, 5.4868, 15.3766], [7.9341, 7.421, 14.8727], [4.805, 7.6819, 10.5646], [8.4495, 9.8699, 11.3282], [5.9318, 12.0798, 11.3144], [8.4332, 12.0747, 12.5983], [5.9212, 9.9157, 12.6445], [4.6953, 7.6207, 13.0691], [5.6578, 6.4715, 16.4196], [17.9301, 12.2532, 15.4442], [4.7605, 1.1247, 15.5559], [9.5871, 1.1011, 10.5408], [13.2525, 3.3078, 11.3348], [10.7407, 5.462, 11.3498], [13.2414, 5.5023, 12.6284], [10.7392, 3.2768, 12.748], [9.5724, 1.067, 13.0942], [11.8531, 1.1985, 14.6645], [8.3342, 5.2274, 15.4829], [19.3609, 10.7162, 16.2971], [9.5759, 7.6732, 10.5995], [13.2463, 9.8775, 11.3359], [10.7296, 12.0468, 11.331], [13.2101, 12.0507, 12.6255], [10.7512, 9.8609, 12.7755], [9.6572, 7.7017, 13.1872], [11.9341, 7.6849, 14.6959], [8.4124, 12.1572, 15.2857], [9.5362, 1.1033, 15.5774], [14.3883, 7.6777, 10.5417], [3.6426, 9.8774, 11.3089], [15.5195, 12.0515, 11.3258], [18.0369, 12.0987, 12.5964], [15.4935, 9.8646, 12.7186], [14.3747, 7.6761, 13.1179], [16.9434, 7.6932, 14.7933], [13.2189, 12.1165, 15.2886], [14.3314, 1.2198, 15.5933], [0.0499, 7.6882, 15.5404], [2.3865, 1.1082, 11.9446], [15.6376, 5.5738, 14.0396], [3.5794, 3.2326, 14.0423], [7.1802, 1.091, 11.9306], [6.0838, 5.5684, 14.0111], [8.3818, 3.2062, 14.0014], [7.1831, 7.6706, 12.0438], [5.9818, 12.0664, 14.0719], [8.3386, 9.8955, 14.014], [11.9787, 1.1083, 11.9365], [10.8172, 5.5075, 14.0697], [13.1756, 3.2717, 14.0317], [11.9896, 7.6791, 11.9252], [10.7747, 12.124, 14.0256], [13.1741, 9.819, 14.049], [16.7656, 7.669, 11.9426], [15.5916, 12.1344, 14.0146], [17.9125, 9.9406, 14.0013], [5.7639, 8.6921, 15.0465]]}}}, "across [010]": {"the hops in one period of r²SCAN's route, each in some orientation and sense": [16, 6, 2, 1, 10, 15, 8, 3, 14], "limiting hop": {"r²SCAN": 16, "PBEsol": 16, "RPBE": 15}, "migration barrier, eV": {"r²SCAN": 1.97, "PBEsol": 2.0, "RPBE": 1.84, "spread": "0.16 eV, or 8% of their mean size"}, "each method's limiting saddle over the plain Nb adatom on (10-10), eV": {"r²SCAN": 1.52, "PBEsol": 1.58, "RPBE": 1.38}, "activation energy, with its formation, eV": {"r²SCAN": 3.48, "PBEsol": 3.34, "RPBE": 3.19, "spread": "0.29 eV, or 9% of their mean size"}, "rates": {"r²SCAN unstable mode, i THz": 3.5, "r²SCAN Vineyard prefactor from form 1, in the fixed cell, THz": 40.0, "prefactor in a method with another limiting hop or lowest form, from r²SCAN's vibrations of those, as used, THz": {"RPBE": 150.0}, "log10 of the passages over one such saddle each way, per second, over the number of defects in the lowest form": {"100 °C": {"r²SCAN": -13.0, "PBEsol": -13.4, "RPBE": -10.7, "spread": 2.7}, "300 °C": {"r²SCAN": -3.7, "PBEsol": -4.0, "RPBE": -2.0, "spread": 2.0}, "400 °C": {"r²SCAN": -1.1, "PBEsol": -1.4, "RPBE": 0.4, "spread": 1.8}}}, "log10 of the defect's own diffusion coefficient at 300 °C, in cm²/s": {"r²SCAN": -18.3, "PBEsol": -18.8, "RPBE": -17.2}, "log10 of δD, in cm³/s": {"100 °C": {"r²SCAN": -55.6, "PBEsol": -54.0, "RPBE": -51.6, "spread": 4.0}, "300 °C": {"r²SCAN": -39.4, "PBEsol": -38.4, "RPBE": -36.8, "spread": 2.6}, "400 °C": {"r²SCAN": -34.9, "PBEsol": -34.1, "RPBE": -32.7, "spread": 2.2}}, "limiting saddle, in r²SCAN": {"moving atoms": [{"element": "Si", "off the straight line": 0.07, "neighbours": {"Si": "1 at 2.52, 1 at 2.71, 1 at 3.14", "Nb": "1 at 2.52, 1 at 2.54"}, "Bader charge": -0.29}, {"element": "Nb", "off the straight line": 0.16, "neighbours": {"Si": "1 at 2.51, 1 at 2.52, 1 at 2.58, 1 at 2.74", "Nb": "1 at 2.64"}, "Bader charge": 0.74}], "structure": {"elements, in order": "Si36Nb18Si54Nb19", "positions": [[2.3971, 1.097, 6.5], [1.2573, 3.2909, 7.1581], [3.5369, 5.4849, 7.1581], [15.64, 5.4849, 8.4742], [3.5369, 3.2909, 8.4742], [2.3971, 1.097, 9.1323], [7.1913, 1.097, 6.5], [6.0515, 3.2909, 7.1581], [8.3311, 5.4849, 7.1581], [6.0515, 5.4849, 8.4742], [8.3311, 3.2909, 8.4742], [7.1913, 1.097, 9.1323], [7.1913, 7.6788, 6.5], [6.0515, 9.8728, 7.1581], [8.3311, 12.0668, 7.1581], [6.0515, 12.0668, 8.4742], [8.3311, 9.8728, 8.4742], [7.1913, 7.6788, 9.1323], [11.9856, 1.097, 6.5], [10.8458, 3.2909, 7.1581], [13.1254, 5.4849, 7.1581], [10.8458, 5.4849, 8.4742], [13.1254, 3.2909, 8.4742], [11.9856, 1.097, 9.1323], [11.9856, 7.6788, 6.5], [10.8458, 9.8728, 7.1581], [13.1254, 12.0668, 7.1581], [10.8458, 12.0668, 8.4742], [13.1254, 9.8728, 8.4742], [11.9856, 7.6788, 9.1323], [16.7798, 7.6788, 6.5], [15.64, 9.8728, 7.1581], [17.9196, 12.0668, 7.1581], [15.64, 12.0668, 8.4742], [17.9196, 9.8728, 8.4742], [16.7798, 7.6788, 9.1323], [14.3827, 1.097, 7.8162], [3.5957, 5.4849, 9.8921], [1.1986, 3.2909, 9.8921], [4.7942, 1.097, 7.8162], [8.3899, 5.4849, 9.8921], [5.9928, 3.2909, 9.8921], [4.7942, 7.6788, 7.8162], [8.3899, 12.0668, 9.8921], [5.9928, 9.8728, 9.8921], [9.5885, 1.097, 7.8162], [13.1842, 5.4849, 9.8921], [10.7871, 3.2909, 9.8921], [9.5885, 7.6788, 7.8162], [13.1842, 12.0668, 9.8921], [10.7871, 9.8728, 9.8921], [14.3827, 7.6788, 7.8162], [17.9784, 12.0668, 9.8921], [15.5813, 9.8728, 9.8921], [14.3841, 1.1017, 10.5547], [3.6412, 3.2917, 11.3171], [15.5382, 5.4717, 11.3412], [3.6752, 5.4663, 12.6262], [15.5407, 3.2946, 12.7641], [14.3654, 1.1038, 13.1379], [2.3358, 1.1097, 14.7173], [13.221, 5.5595, 15.2944], [4.7922, 1.0966, 10.5448], [8.4477, 3.2936, 11.3256], [5.9295, 5.4784, 11.2807], [8.4667, 5.4753, 12.607], [5.9386, 3.2253, 12.6917], [4.7762, 1.0773, 13.1163], [7.1537, 1.1376, 14.689], [3.6988, 5.4719, 15.4034], [9.5467, 7.6679, 15.6156], [4.788, 7.6845, 10.5889], [8.4506, 9.8756, 11.3277], [5.9421, 12.057, 11.3226], [8.4448, 12.0672, 12.6082], [5.9414, 9.8709, 12.6788], [4.8117, 7.6762, 13.2691], [7.2417, 7.6664, 14.5592], [17.9758, 12.2081, 15.2954], [4.7896, 1.1165, 15.5855], [9.5936, 1.0985, 10.5472], [13.2477, 3.3071, 11.3414], [10.7405, 5.4672, 11.3459], [13.2456, 5.5, 12.6316], [10.7437, 3.3039, 12.7631], [9.5618, 1.1175, 13.1214], [11.9164, 1.1662, 14.6948], [8.2712, 5.5015, 15.6356], [14.4142, 7.6828, 15.586], [9.5976, 7.6747, 10.5546], [13.2489, 9.8793, 11.3383], [10.7304, 12.0448, 11.3288], [13.2443, 12.0669, 12.6181], [10.7461, 9.8687, 12.7585], [9.5787, 7.6942, 13.1256], [11.9349, 7.723, 14.714], [8.4286, 12.1481, 15.3171], [9.565, 1.1111, 15.604], [14.3997, 7.678, 10.5624], [3.6511, 9.8722, 11.327], [15.5254, 12.051, 11.3313], [18.0392, 12.0924, 12.598], [15.5226, 9.8732, 12.7614], [14.379, 7.6871, 13.142], [16.8704, 7.6796, 14.8436], [13.216, 12.1383, 15.3022], [14.3689, 1.131, 15.6183], [5.3416, 8.9353, 15.6143], [2.3842, 1.0961, 11.9572], [15.6277, 5.5576, 14.0373], [3.5902, 3.2473, 14.023], [7.1854, 1.0836, 11.935], [6.0449, 5.4417, 13.9451], [8.3627, 3.2945, 14.0414], [7.1823, 7.6717, 11.9488], [6.0044, 12.0812, 14.0248], [8.3518, 9.8839, 14.0404], [11.9694, 1.1094, 11.9477], [10.7539, 5.5587, 14.0756], [13.1718, 3.2799, 14.0411], [11.9805, 7.6826, 11.9494], [10.8031, 12.132, 14.0269], [13.1681, 9.8487, 14.0473], [16.7924, 7.671, 12.0153], [15.5887, 12.1533, 14.0169], [17.9816, 9.9251, 14.0459], [5.8428, 6.5664, 16.3258]]}}}}, "in a cell of 84 sites, which isn't used": {"effective formation energy, eV": {"PBEsol": 1.35, "RPBE": 1.35}, "migration barrier, eV": {"along [010]": {"r²SCAN": 1.97, "PBEsol": 1.99, "RPBE": 1.86}, "across [010]": {"r²SCAN": 1.97, "PBEsol": 1.99, "RPBE": 1.86}}}, "for reference, copper's adatom on (111), calculated alike": {"migration barrier, eV": {"r²SCAN": 0.05, "PBEsol": 0.05, "RPBE": 0.05}, "activation energy, with its formation, eV": {"r²SCAN": 0.94, "PBEsol": 0.99, "RPBE": 0.75}}, "doubts": ["Some of these results are doubtful; see the notes after them."], "notes_on_the_results": {"doubts": ["The potential's search left paths untried or unsettled that might be lower.", "From r²SCAN with 84 sites to r²SCAN with the 126 that are used, its barrier along [010] goes from 1.97 to 1.71 eV. That may come from the cell, or from a form or route that one search missed.", "The search found other magnetic states, lower by up to 0.03 eV in r²SCAN. Their energies are used, but their structures weren't relaxed again. r²SCAN tends to overstate metals' magnetism.", "In r²SCAN the Si adatom on (10-10) forms for under 0.15 eV, so in equilibrium this face wouldn't stay in this form."]}, "run_times": ["r²SCAN relaxation of the crystal, and its stresses in each functional, in the DFT code (9 atoms): 58 s on 16 vCPUs (AMD EPYC).", "r²SCAN relaxation of the clean face in the DFT code (21 atoms): 22 s on 16 vCPUs (Intel Xeon 6975P-C).", "r²SCAN relaxation (84 atoms): 91 s on 16 vCPUs (Intel Xeon).", "r²SCAN single point, with a search for lower electronic states, in the DFT code, 2 runs (84 to 126 atoms): 21 to 25 s each on one H100.", "PBEsol single point, with a search for lower electronic states, in the DFT code, 64 runs (84 to 127 atoms): 112 to 447 s each on 16 vCPUs (AMD EPYC, AMD EPYC 9755, Intel Xeon, Intel Xeon 6975P-C, Intel Xeon Platinum 8259CL, Intel Xeon Platinum 8488C).", "RPBE single point, with a search for lower electronic states, in the DFT code, 64 runs (84 to 127 atoms): 82 to 780 s each on 16 vCPUs (AMD EPYC, AMD EPYC 9755, AMD EPYC 9R45, Intel Xeon, Intel Xeon 6975P-C, Intel Xeon Platinum 8488C).", "r²SCAN vibrations in the DFT code (84 atoms): 4,112 s on 16 vCPUs (Intel Xeon).", "search for forms and paths on a learned potential, 2 runs (85 to 127 atoms): 3,521 to 5,751 s each on 16 vCPUs (AMD EPYC, Intel Xeon).", "r²SCAN single points on proposed structures in the DFT code, 15 runs (85 to 127 atoms): 12 to 26 s each on one H100.", "r²SCAN single points on proposed structures in the DFT code, 3 runs (85 atoms): 152 to 192 s each on 16 vCPUs (Intel Xeon, Intel Xeon 6975P-C).", "r²SCAN relaxation, 32 runs (85 to 127 atoms): 9 to 21 s each on one H100.", "r²SCAN climbing-image elastic band in the DFT code, 10 runs (85 to 127 atoms): 575 to 2,152 s each on 16 vCPUs (Intel Xeon, Intel Xeon 6975P-C, Intel Xeon Platinum 8488C).", "r²SCAN climbing-image elastic band in the DFT code, 34 runs (85 to 127 atoms): 20 to 59 s each on one H100.", "r²SCAN single point, with a search for lower electronic states, in the DFT code, 63 runs (85 to 127 atoms): 184 to 1,670 s each on 16 vCPUs (AMD EPYC, AMD EPYC 9755, Intel Xeon, Intel Xeon 6975P-C).", "r²SCAN vibrations, for some of the atoms, in the DFT code, 20 runs (85 to 127 atoms): 61 to 142 s each on one H100.", "PBEsol single point, with a search for lower electronic states, in the DFT code (126 atoms): 13 s on one H100.", "RPBE single point, with a search for lower electronic states, in the DFT code (126 atoms): 16 s on one H100.", "r²SCAN vibrations in the DFT code (126 atoms): 105 s on one H100.", "r²SCAN vibrations, for some of the atoms, in the DFT code, 12 runs (127 atoms): 2,541 to 10,673 s each on 16 vCPUs (AMD EPYC, Intel Xeon).", "search for forms and paths on a learned potential (127 atoms): 3,783 s on 32 vCPUs (AMD EPYC)."]}